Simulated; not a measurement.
{"formula": "CdAl3(BO3)4", "space_group": "R32", "property": "relaxed structure and formation energy", "method": {"name": "r²SCAN", "program": "dft", "known_error": "On oxides and halides in our tests, it missed measured formation enthalpies by 0.07 eV per atom and volumes by 1% on average. Its competing phases and elements may have used any of our builds. Put on one zero, their energies agreed within 0.13 meV per atom in nine of ten, but about one magnetic run in fifty ended in another state."}, "notes": ["A learned potential took the relaxation's first steps, and DFT finished it. No distortion of lower symmetry was looked for, except any that an order of spins or orbitals brings, so the crystal may be unstable against one.", "The hull is built from a list of measured and predicted phases of these elements, in the same method. Most of those were relaxed by a learned potential and then loosely by DFT, which in a few left the potential's cell as it was.", "The states at the Fermi level are averaged over about 0.1 eV.", "A label such as B1 counts that element's sites, in the structure's order.", "Our list of phases has no other structure of this formula, so none was compared.", "Without a U, r²SCAN can turn an insulating oxide or halide with moments into a metal.", "r²SCAN can give a metal moments that are too large, or that the real one lacks, and can choose the wrong order."], "caution": "Some of these results are doubtful; see the notes after them.", "values": {"formation_energy_eV_per_atom": -2.658, "energy_above_hull_meV_per_atom": 34, "cohesive_energy_eV_per_atom": 6.19, "band_gap_eV": 0.0, "states_at_fermi_level_per_eV_per_atom": 0.13, "unenhanced_sommerfeld_coefficient_mJ_per_K2_per_mol_of_atoms": 0.3, "density_g_per_cm3": 3.95, "volume_Å3_per_atom": 9.0, "magnetic_order": "ferromagnetic", "kind_of_order_is_decided_in_this_method": false, "net_moment_μB_per_formula_unit": 1.0, "dimensions_of_bonding": 3, "is_polar": false, "nearest_neighbours_Å": {"B–O": 1.36, "Al–O": 1.86, "Cd–O": 2.35}, "neighbours": {"Cd": "6 O at 2.35 Å [distorted CdO₆ trigonal prism]", "Al": "6 O (2 at 1.86 and 4 at 1.92 Å) [AlO₆ octahedron, angles 78 to 96°]", "B1 and B2": "3 O at 1.36 to 1.37 Å", "O1 and O2": "1 B at 1.37 Å and 2 Al at 1.92 Å", "O3": "1 B at 1.36 Å, 1 Al at 1.86 Å (B–O–Al 136°) and 1 Cd at 2.35 Å"}, "shortest_distances_of_other_pairs_Å": {"Al–Al": 2.98, "Cd–Al": 3.65}, "lowest_mixture_of_other_formulas": [{"formula": "Al8O5(BO4)(BO3)3", "space_group": "C2/m", "share_of_atoms": 0.562, "formation_energy_eV_per_atom": -3.087}, {"formula": "CdB4O7", "space_group": "Pbca", "share_of_atoms": 0.3, "formation_energy_eV_per_atom": -2.412, "structure_is_from": "the Materials Project"}, {"formula": "Cd2B2O5", "space_group": "P-1", "share_of_atoms": 0.113, "formation_energy_eV_per_atom": -2.055, "structure_is_from": "the Materials Project"}, {"formula": "O2", "space_group": "C2/m", "share_of_atoms": 0.025, "formation_energy_eV_per_atom": -0.028, "structure_is_from": "the Materials Project"}], "energy_above_that_mixture_meV_per_atom": 34}, "structure": {"cell": {"a": 9.276, "c": 7.245}, "sites": [["Cd", "3a", 0, 0, 0], ["Al", "9d", 0.5579, 0, 0], ["B", "3b", 0, 0, 0.5], ["B", "9e", 0.4433, 0, 0.5], ["O", "9e", 0.5914, 0, 0.5], ["O", "9e", 0.8519, 0, 0.5], ["O", "18f", 0.0348, 0.2208, 0.189]], "relaxed_in": "r²SCAN", "before_relaxation": {"source": "a calculated one from the Alexandria database", "space_group": "R32", "cell": {"a": 9.358, "c": 7.353}, "sites": [["Cd", "3a", 0, 0, 0], ["Al", "9d", 0.5575, 0, 0], ["B", "3b", 0, 0, 0.5], ["B", "9e", 0.4435, 0, 0.5], ["O", "9e", 0.5917, 0, 0.5], ["O", "9e", 0.8521, 0, 0.5], ["O", "18f", 0.0343, 0.2207, 0.19]]}}, "notes_on_the_results": {"notes": ["Through its 6 O, Cd shares corners with 6 Al and 6 B. Through its 6 O, Al shares edges with 2 Al, and corners with 2 Cd and 6 B. Through its 3 O, B1 shares corners with 6 Al. Through its 3 O, B2 shares corners with 2 Cd and 4 Al.", "The formation energy is relative to hcp Cd, fcc Al, α-rhombohedral B and O₂ molecules.", "The magnetic order is undecided, since a rougher run with opposed spins, which are slight within the atomic spheres, ended near or below parallel spins and wasn't followed up.", "Its Fermi level lies about 0.2 eV below a gap of about 4.8 eV, with 1 hole between them for every 20 atoms. A functional without exact exchange, or a high symmetry, can spread out a carrier that the real crystal traps."]}, "run_times": {"relaxation_and_ground_state": ["The learned potential PET-MAD, first guess at the structure, which DFT may not use (20 atoms): 23 s on 4 vCPUs (Intel Xeon).", "r²SCAN single point, 5 runs (20 atoms): from 11 s (100 k-points, light settings) to 18 s (100 k-points, spin-polarised, light settings) on 4 vCPUs (Intel Xeon), summing to 81 s.", "r²SCAN single point, 8 runs: from 6 s (20 atoms, 540 k-points) to 21 s (20 atoms, 100 k-points, spin-polarised, light settings) on 16 vCPUs, summing to 1.9 min.", "r²SCAN relaxation, 2 runs (20 atoms, 208 k-points): 6 s (4 steps) and 8 s (spin-polarised, 5 steps) on 16 vCPUs (AMD EPYC).", "r²SCAN single point with band energies, 2 runs (20 atoms, 540 k-points, spin-polarised): 43 s (bands at 41 k-points) and 61 s (bands at 164 k-points) on 16 vCPUs (Intel Xeon).", "Together these used 69 vCPU-minutes."]}}